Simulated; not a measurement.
{"title": "The resistivity that dilute Y adds to Nb", "method": "Plane-wave PAW DFT in our DFT code, at 570 eV with a Fermi–Dirac smearing of 0.1 eV. In a small cell of 64 sites, r²SCAN relaxed each defect from one or more shaken starts with no symmetry, and the lowest end was searched for lower electronic and magnetic states in each functional but LAK, which is run without spin, and only where r²SCAN finds no moment. A moment that gains under 0.01 eV is dropped. That form, and up to two within 0.2 eV of it, were then relaxed with their symmetry held in a large cell of 216 sites at the crystal's own lattice, which chose between them. The resistivity is that of a lone defect in the infinite metal, to all orders in the large cell's self-consistent potential (on 4×4×4 k-points), and is averaged over its equivalent sites and orientations. One at.% is one defect for each 100 of the crystal's atoms. PBEsol, RPBE and LAK take the same structure, scaled to their own volume of the crystal. It's the cold, dilute limit, with no phonons, clusters or Kondo effect, and with no spin–orbit coupling unless that is named.", "our tests": "In our r²SCAN tests on about ten symmetric defects in six good metals, a denser mesh or a smearing of 0.04 eV changed the resistivity by at most 2%, and a cell of half the size by at most 4% (or 5% for one very weak scatterer). On 28 impurities' places, about twice as many fresh starts of the same kinds found nothing lower by more than about 0.01 eV, but other kinds of start often did. The functionals' spread is no bound on the error. Where H, B, C, N, O, F, P, S, Cl or Ar stands for a host atom, it was also searched from farther off that site. That found a lower form or pair at about one site in five, as their records say. Other guests had that search only in a few roomy hosts. About 600 of the searched sites also had a wider search in VASP, which led to a still lower form or pair at about 4% of them, so some of the rest probably have one too.", "lab check": "This method passed its lab check on elemental metals. The main method differed from the measured residual resistivities of 67 solutes and vacancies, in 12 elemental metals, by 30% on average, where our limit for passing is 35%. The 6 vacancies were off by a factor of 1.6 on average (5 too high), and the 12 solutes in cobalt by a factor of 1.6 on average (11 too low). The worst was a magnetic solute, too low by a factor of 4.9 in r²SCAN, but within a quarter in three other functionals. The main method differed from 6 less certain values, among them Ru's only two, by a factor of 2.3 on average. We found no measurement for Rh, Ir or a compound.", "host": {"formula": "Nb", "structure": "bcc", "space group": "Im-3m (229)", "a, b and c in r²SCAN, Å": [3.304, 3.304, 3.304]}, "defects": [{"defect": "Y on the Nb site", "the added resistivity in the dilute limit, in µΩ·cm per at.%, as a mean over directions": {"r²SCAN": 3.75, "PBEsol": 3.44, "RPBE": 3.7, "LAK": 4.32}, "the methods' range, as % of their mean": 23, "that resistivity from the small cell, in r²SCAN": {"relaxed": 3.74, "with the host's atoms left on their sites": 1.67}, "the relaxed defect, in r²SCAN": {"nearest atoms' distances from it, Å (and those of their sites in the perfect crystal)": ["8 Nb at 3.00 (2.86)", "6 Nb at 3.34 (3.30)"], "largest move of a host atom, Å": 0.14, "swelling of the crystal at a fixed number of sites, Å³, from the stress": 9.7, "Bader charge, e": 1.14}, "search": {"starts": 1}}], "series": ["The resistivity of Y in place of an atom in conductors for wiring", "The resistivity of foreign atoms on the Nb site of Nb"], "structures, in r²SCAN": {"crystal": {"primitive vectors, Å": [[-1.6522, 1.6522, 1.6522], [1.6522, -1.6522, 1.6522], [1.6522, 1.6522, -1.6522]], "atoms, Å": ["Nb 0 0 0"], "supercell, in primitive vectors": [[6, 0, 0], [0, 6, 0], [0, 0, 6]]}, "Y on the Nb site": {"place in the crystal, Å": [0.0, 0.0, 0.0], "nearest atoms, from there": ["Y 0 0 0", "Nb 1.73 1.73 -1.73", "Nb -1.73 -1.73 1.73", "Nb 1.73 -1.73 1.73", "Nb -1.73 1.73 -1.73", "Nb -1.73 1.73 1.73", "Nb 1.73 1.73 1.73", "Nb 1.73 -1.73 -1.73", "Nb -1.73 -1.73 -1.73", "Nb 3.338 0 0", "Nb -3.338 0 0", "Nb 0 3.338 0", "Nb 0 0 3.338", "Nb 0 -3.338 0", "Nb 0 0 -3.338", "Nb 0 -3.32 3.32", "Nb 0 3.32 -3.32", "Nb -3.32 0 3.32", "Nb 3.32 3.32 0", "Nb 3.32 0 3.32", "Nb -3.32 3.32 0", "Nb 0 3.32 3.32", "Nb 0 -3.32 -3.32", "Nb 3.32 0 -3.32", "Nb 3.32 -3.32 0", "Nb -3.32 0 -3.32", "Nb -3.32 -3.32 0"]}}, "run_times": ["r²SCAN relaxation of the perfect crystal in our DFT code (1 atoms): 4 s on 8 vCPUs (AMD EPYC).", "r²SCAN relaxations from several starts, without symmetry, in our DFT code (64 atoms): 841 s on 16 vCPUs (Intel Xeon 6975P-C).", "r²SCAN search for lower electronic states in our DFT code (64 atoms): 1,371 s on 16 vCPUs (AMD EPYC 9755).", "PBEsol stresses of the perfect crystal, for its volume, in our DFT code (1 atoms): 7 s on 8 vCPUs (AMD EPYC).", "PBEsol search for lower electronic states in our DFT code (64 atoms): 525 s on 16 vCPUs (Intel Xeon 6975P-C).", "RPBE stresses of the perfect crystal, for its volume, in our DFT code (1 atoms): 7 s on 8 vCPUs (AMD EPYC).", "RPBE search for lower electronic states in our DFT code (64 atoms): 625 s on 16 vCPUs (Intel Xeon 6975P-C).", "r²SCAN relaxation in our DFT code (216 atoms): 455 s on 16 vCPUs (Intel Xeon).", "r²SCAN residual resistivity in our DFT code, 3 runs (64 to 216 atoms): 75 to 1,072 s each on 16 vCPUs (AMD EPYC 9755, Intel Xeon 6975P-C).", "PBEsol residual resistivity in our DFT code (216 atoms): 989 s on 16 vCPUs (Intel Xeon 6975P-C).", "RPBE residual resistivity in our DFT code, in which at least one calculation stopped for want of memory: 500 s on 16 vCPUs (Intel Xeon 6975P-C).", "RPBE residual resistivity in our DFT code (216 atoms): 452 s on 32 vCPUs (AMD EPYC 9755).", "LAK stresses of the perfect crystal, for its volume, in our DFT code (1 atoms): 10 s on 8 vCPUs (AMD EPYC).", "LAK residual resistivity in our DFT code, in which at least one calculation stopped for want of memory: 708 s on 16 vCPUs (Intel Xeon 6975P-C).", "LAK residual resistivity in our DFT code (216 atoms): 266 s on 32 vCPUs (AMD EPYC).", "r²SCAN single point on the perfect supercell in our DFT code, 2 runs (64 to 216 atoms): 40 to 60 s each on 16 vCPUs (AMD EPYC, Intel Xeon).", "PBEsol single point on the perfect supercell in our DFT code (216 atoms): 57 s on 16 vCPUs (AMD EPYC).", "RPBE single point on the perfect supercell in our DFT code (216 atoms): 57 s on 16 vCPUs (AMD EPYC).", "r²SCAN stresses of the perfect crystal, for its volume, in our DFT code (1 atoms): 8 s on 8 vCPUs (AMD EPYC)."]}